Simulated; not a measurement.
{"series": "Defects on a site of Te in zinc-blende CdTe, at the charge 0", "what_changes": "the guest", "about": "These values are gathered from the members' own records, and the series may have further members that aren't given here. A pair of members is compared in the methods that have both. The methods disagree on it if two put it in opposite orders, each by more than any stated margin, and it's otherwise too close to tell if one is within that margin. Signs are counted likewise. A percentage is null where the mean size is within the margin. Agreement between methods doesn't show that they're right.", "quantities": [{"quantity": "the relaxation volume, in Å³", "methods_and_checks": ["Plane-wave PAW DFT, from supercells' stresses, with each method on its own lattice. Against measurements, and as a share of their mean size, HSE06 missed the volumes of 12 dopants in Si, Ge, GaAs and diamond by 20% on average, the pressure shifts of 16 levels in Si, Ge, GaAs and InP by 19%, and the traceless dipoles of 6 defects in Si and diamond by 26%, with every clear sign right. Most of those levels' shifts are largely the band's own. No other host was checked, and so no oxide or nitride."], "members": [{"member": "Cd on a site of Te", "HSE06": -6.8, "DD-r²SCAN": -12.3, "r²SCAN": -12.8}, {"member": "a vacancy of Te", "HSE06": -20.9, "DD-r²SCAN": -23.7, "r²SCAN": -24.7}], "agreement": {"margin": 0.7, "all methods": {"on_each_member's_sign": {"agree": 2, "disagree": 0}, "on_each_pair's_order": {"agree": 1, "disagree": 0}}, "DD-r²SCAN against HSE06": {"on_each_member's_sign": {"agree": 2, "disagree": 0}, "on_each_pair's_order": {"agree": 1, "disagree": 0}, "mean_difference": -4.15, "mean_absolute_difference_as_percent_of_the_mean_size": 30.0, "mean_absolute_difference_in_changes_between_members_as_percent_of_their_mean_size": 19.1}, "r²SCAN against HSE06": {"on_each_member's_sign": {"agree": 2, "disagree": 0}, "on_each_pair's_order": {"agree": 1, "disagree": 0}, "mean_difference": -4.9, "mean_absolute_difference_as_percent_of_the_mean_size": 35.4, "mean_absolute_difference_in_changes_between_members_as_percent_of_their_mean_size": 15.6}}}]}